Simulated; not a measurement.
{"formula": "Rb2CdVCl6", "space_group": "Fm-3m", "property": "refractive index and optical absorption", "method": {"name": "r²SCAN+U+rVV10 by independent particles, moved to HSE06's gap, without excitons, local fields, phonons or spin–orbit coupling", "program": "dft", "known_error": "We have no test on magnets, and in our tests on 54 other crystals with direct gaps over 1.2 eV, it missed the refractive index measured below the gap by 3% on average."}, "notes": ["In a magnet one shift for all transitions is crude, and those within an ion's own shell, which colour many such crystals, are missing.", "The onsets share the error of HSE06's gap. In our tests on 44 magnetic insulators of 3d metals, HSE06 missed the measured gap, mostly an edge of absorption, by 0.7 eV on average, and was usually too wide.", "The remaining notes are on the crystal's structure and ground state.", "In our tests on five chlorides and bromides, the gap in r²SCAN with a U was up to 1.5 eV too narrow.", "r²SCAN+U+rVV10 can choose the wrong magnetic order, or give one to a crystal that really has none."], "caution": "Some of these results are doubtful; see the notes after them.", "structure": {"cell": {"a": 10.146}, "sites": [["Rb", "8c", 0.25, 0.25, 0.25], ["Cd", "4a", 0, 0, 0], ["V", "4b", 0.5, 0.5, 0.5], ["Cl", "24e", 0.2552, 0, 0]], "relaxed_in": "r²SCAN+U+rVV10 (U = 1 eV on V)", "starting_structure": "a calculated one from the Alexandria database"}, "values": {"refractive_index_at_long_wavelengths": 1.75, "electronic_permittivity": 3.06, "refractive_index_at_589_nm": 1.77, "abbe_number": 40, "onset_of_direct_absorption_at_1_per_μm_eV": 5.42, "onset_above_band_gap_eV": 2.48, "onset_of_direct_absorption_at_10_per_μm_eV": 5.76, "direct_absorption_at_589_nm_per_μm": 0, "efficiency_of_an_ideal_solar_cell_0.5_μm_thick_by_direct_absorption_percent": 0.1}, "ground_state": {"method": "r²SCAN+U+rVV10", "program": "dft", "energy_above_hull_meV_per_atom": 33, "magnetic_order": "antiferromagnetic"}, "notes_on_the_results": {"notes": ["Every transition is moved up by 0.90 eV, which makes the least direct gap 2.94 eV, as in HSE06. That is also its band gap.", "The transition across r²SCAN+U+rVV10's least direct gap is forbidden or nearly so: its Kane energy 2|p|²/m is under 0.01 eV. The first transition at that point whose mean Kane energy is 1 eV or more lies 2.68 eV higher.", "Direct absorption that is under 1 per μm, but can still matter in a thick piece, begins at the least direct gap of 2.94 eV.", "The polarisations' onsets lie close together: their spread, from where one reaches 1 per μm to where all do, is 0.02 eV.", "Up to 10 eV, the mean ε₂, smoothed by 0.1 eV, has peaks of 1.7 at 6.1 eV and 3.9 at 8.1 eV.", "Sunlight (AM1.5G) offers 2.2 mA/cm² above the band gap of 2.94 eV, of which a film 500 nm thick on a mirror, with no reflection at its front, absorbs 0.1. With only the radiative loss of a perfect absorber with that gap, a film's efficiency would be 0.1%.", "The order of its spins splits polarisations that the given structure makes alike, so the spread of the onsets is unsure, and the birefringence may owe something to that order.", "The remaining notes are on the crystal's structure and ground state.", "The spins lie 7.2 Å or more apart and hardly couple, so they would be paramagnetic at all but the lowest temperatures."]}, "run_times": {"this_property": ["HSE06 single point with band energies (20 atoms, 18 k-points, bands at 4 k-points, spin-polarised): 62 s on 16 vCPUs (Intel Xeon).", "r²SCAN+U+rVV10 single point with independent-particle optics (20 atoms, 108 k-points, 197 bands, k·p interpolation between the k-points, spin-polarised): 88 s on 16 vCPUs (Intel Xeon).", "r²SCAN+U+rVV10 single point with independent-particle optics (20 atoms, 108 k-points, 1 k-point for the optics, 46 empty bands, spin-polarised): 46 s on 16 vCPUs (Intel Xeon).", "Together these used 52 vCPU-minutes."]}}